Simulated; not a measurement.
{"formula": "Sc8Ti", "space_group": "I4/mmm", "property": "magnetic ground state among collinear orders", "method": {"name": "r²SCAN", "program": "dft", "known_error": "On metals with no moment on V to Ni or in an f shell in our tests, it told rightly whether a magnet has a net moment or is an antiferromagnet in 4 of 7, gave moments to 7 of 18 that have no magnetic order, and made weak magnets' moments several times too large. Its competing phases and elements may have used any of our builds. Put on one zero, their energies agreed within 0.13 meV per atom in nine of ten, but about one magnetic run in fifty ended in another state."}, "notes": ["The moments are spins alone, and a site's is that within a sphere whose radius is about 0.4 of its atom's shortest bond.", "A label such as Sc1 counts that element's sites, in the structure's order.", "The polarisation is averaged over about 0.1 eV.", "r²SCAN can give a metal moments that are too large, or that the real one lacks, and can choose the wrong order."], "caution": "Some of these results are doubtful; see the notes after them.", "values": {"magnetic_order": "ferrimagnetic", "kind_of_order_is_decided_in_this_method": true, "net_moment_μB_per_formula_unit": 1.43, "magnetisation_T": 0.076, "site_moments_μB": {"Sc1": 0.19, "Sc2": 0.36, "Ti": -1.55}, "spin_polarisation_at_fermi_level_percent": 26, "list_of_orders": [{"order": "parallel spins on Ti", "energy_meV_per_magnetic_atom": 0}, {"order": "spins opposed in none of the Ti–Ti pairs at 4.66 Å and 1/4 at 7.23 Å", "energy_meV_per_magnetic_atom": 42}, {"order": "spins opposed in all of the Ti–Ti pairs at 4.66 Å and half at 7.23 Å", "energy_meV_per_magnetic_atom": 73}, {"order": "spins opposed in none of the Ti–Ti pairs at 4.66 Å and half at 7.23 Å", "energy_meV_per_magnetic_atom": 93}]}, "structure": {"cell": {"a": 9.683, "c": 4.664}, "sites": [["Sc", "8h", 0.337, 0.337, 0], ["Sc", "8i", 0.3318, 0, 0], ["Ti", "2a", 0, 0, 0]], "relaxed_in": "r²SCAN", "starting_structure": "a calculated one from the Alexandria database"}, "ground_state": {"method": "r²SCAN", "program": "dft", "energy_above_hull_meV_per_atom": 104}, "notes_on_the_results": {"notes": ["By their coarse meshes of k-points, the list's energies can be several meV off.", "The largest moments, on Ti, are outweighed by an opposed spin that is spread over the other atoms and between them.", "This is the lowest state found from seven collinear starts. The list's distances and energies, per Ti, are from rougher runs with fewer k-points, on the structure relaxed from parallel spins. With the two compared states relaxed and with the full k-points, the best other state whose large spins aren't parallel lies 20 meV per Ti higher. The best other state turns over less often than the simplest orders do, as with two layers up and two down, or unevenly, as with one spin in four. Against parallel spins, the lowest of the simplest lies at +63 meV per Ti with the full k-points. The list leaves out further states, from +113 up."]}}